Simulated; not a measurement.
{"series": "on bare β-Ga₂O₃(010): HfL₄ dissociates at its bond to L", "what_changes": "the ligand L", "about": "These values are gathered from the members' own records, and the series may have further members that aren't given here. A pair of members is compared in the methods that have both. The methods disagree on it if two put it in opposite orders, each by more than any stated margin, and it's otherwise too close to tell if one is within that margin. Signs are counted likewise. A percentage is null where the mean size is within the margin. Agreement between methods doesn't show that they're right.", "quantities": [{"quantity": "the adsorption energy, in eV", "methods_and_checks": ["Plane-wave PAW DFT on slabs in the DFT code, with no zero-point terms. A learned potential proposed the structures, r²SCAN+rVV10 converged them, and any other method is a single point on those. This sort of step missed our check against measurements. Against 2 measured activation energies of water's and methanol's sticking on Si(001), with zero-point terms added, r²SCAN+rVV10 was off by 0.45 eV on average (123% of their mean size), and too low in each. On the same structures the error was 0.27 eV (74%) in HSE06-D3(BJ), 0.33 eV (92%) in rev-vdW-DF2, 0.15 eV (40%) in RPBE. An apparent activation energy of sticking is only a rough measure of the saddle's energy from the gas. No precursor was checked. RPBE has no dispersion term, so can put a state that dispersion binds, as it does a large adsorbed molecule, far too high. The methods' agreement is therefore also counted without it."], "members": [{"member": "Cl", "note": "In its adsorbed state a bond of the surface's own has already changed.", "r²SCAN+rVV10": -3.89, "HSE06-D3(BJ)": -4.04, "rev-vdW-DF2": -3.36, "RPBE": -1.83, "ωB97M-V": -4.02}, {"member": "NMe₂", "note": "Its own record lists a doubt. In its adsorbed state a bond of the surface's own has already changed.", "r²SCAN+rVV10": -5.11, "HSE06-D3(BJ)": -5.07, "rev-vdW-DF2": -4.32, "RPBE": -1.26}], "agreement": {"margin": 0.03, "all methods but RPBE": {"on_each_member's_sign": {"agree": 2, "disagree": 0}, "on_each_pair's_order": {"agree": 1, "disagree": 0}}, "all methods": {"on_each_member's_sign": {"agree": 2, "disagree": 0}, "on_each_pair's_order": {"agree": 0, "disagree": 1}}, "HSE06-D3(BJ) against r²SCAN+rVV10": {"on_each_member's_sign": {"agree": 2, "disagree": 0}, "on_each_pair's_order": {"agree": 1, "disagree": 0}, "mean_difference": -0.055, "mean_absolute_difference_as_percent_of_the_mean_size": 2.1, "mean_absolute_difference_in_changes_between_members_as_percent_of_their_mean_size": 15.6}, "rev-vdW-DF2 against r²SCAN+rVV10": {"on_each_member's_sign": {"agree": 2, "disagree": 0}, "on_each_pair's_order": {"agree": 1, "disagree": 0}, "mean_difference": 0.66, "mean_absolute_difference_as_percent_of_the_mean_size": 14.7, "mean_absolute_difference_in_changes_between_members_as_percent_of_their_mean_size": 21.3}, "RPBE against r²SCAN+rVV10": {"on_each_member's_sign": {"agree": 2, "disagree": 0}, "on_each_pair's_order": {"agree": 0, "disagree": 1}, "mean_difference": 2.96, "mean_absolute_difference_as_percent_of_the_mean_size": 65.7, "mean_absolute_difference_in_changes_between_members_as_percent_of_their_mean_size": 146.7}}}, {"quantity": "the reaction energy, in eV", "methods_and_checks": ["Plane-wave PAW DFT on slabs in the DFT code, with no zero-point terms. A learned potential proposed the structures, r²SCAN+rVV10 converged them, and any other method is a single point on those. This sort of step missed our check against measurements. Against 2 measured activation energies of water's and methanol's sticking on Si(001), with zero-point terms added, r²SCAN+rVV10 was off by 0.45 eV on average (123% of their mean size), and too low in each. On the same structures the error was 0.27 eV (74%) in HSE06-D3(BJ), 0.33 eV (92%) in rev-vdW-DF2, 0.15 eV (40%) in RPBE. An apparent activation energy of sticking is only a rough measure of the saddle's energy from the gas. No precursor was checked. RPBE has no dispersion term, so can put a state that dispersion binds, as it does a large adsorbed molecule, far too high. The methods' agreement is therefore also counted without it."], "members": [{"member": "Cl", "r²SCAN+rVV10": -4.58, "HSE06-D3(BJ)": -4.8, "rev-vdW-DF2": -3.94, "RPBE": -2.5, "ωB97M-V": -4.64}, {"member": "NMe₂", "note": "Its own record lists a doubt.", "r²SCAN+rVV10": -6.78, "HSE06-D3(BJ)": -6.81, "rev-vdW-DF2": -5.97, "RPBE": -3.17}], "agreement": {"margin": 0.03, "all methods but RPBE": {"on_each_member's_sign": {"agree": 2, "disagree": 0}, "on_each_pair's_order": {"agree": 1, "disagree": 0}}, "all methods": {"on_each_member's_sign": {"agree": 2, "disagree": 0}, "on_each_pair's_order": {"agree": 1, "disagree": 0}}, "HSE06-D3(BJ) against r²SCAN+rVV10": {"on_each_member's_sign": {"agree": 2, "disagree": 0}, "on_each_pair's_order": {"agree": 1, "disagree": 0}, "mean_difference": -0.125, "mean_absolute_difference_as_percent_of_the_mean_size": 2.2, "mean_absolute_difference_in_changes_between_members_as_percent_of_their_mean_size": 8.6}, "rev-vdW-DF2 against r²SCAN+rVV10": {"on_each_member's_sign": {"agree": 2, "disagree": 0}, "on_each_pair's_order": {"agree": 1, "disagree": 0}, "mean_difference": 0.725, "mean_absolute_difference_as_percent_of_the_mean_size": 12.8, "mean_absolute_difference_in_changes_between_members_as_percent_of_their_mean_size": 7.7}, "RPBE against r²SCAN+rVV10": {"on_each_member's_sign": {"agree": 2, "disagree": 0}, "on_each_pair's_order": {"agree": 1, "disagree": 0}, "mean_difference": 2.85, "mean_absolute_difference_as_percent_of_the_mean_size": 50.1, "mean_absolute_difference_in_changes_between_members_as_percent_of_their_mean_size": 69.5}}}]}